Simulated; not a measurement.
{"formula": "Cs2ZnGe3Se8", "space_group": "P2_12_12_1", "property": "relaxed structure and ground state", "method": {"name": "PBEsol", "program": "dft", "in_general": "The crystal is relaxed with density functional theory in a plane-wave PAW code, using PBEsol, a GGA functional, with spin. DFT starts from a learned potential's guess (PET-MAD or PET-OMat) where that lies near the starting structure, and from the starting structure too where the guess goes far. A few collinear magnetic orders are tried wherever a moment survives, and the relaxation keeps the starting symmetry unless such an order lowers it. All this is at 0 K, for perfectly ordered crystals, without zero-point energy, spin–orbit coupling, a Hubbard U or long-range dispersion forces."}, "values": {"volume_Å3_per_atom": 29.88, "density_g_per_cm3": 4.69, "formation_energy_eV_per_atom": -0.631, "band_gap_eV": 1.29, "least_direct_gap_eV": 1.29, "magnetic_order": "none"}, "structure": {"cell": {"a": 7.55, "b": 12.633, "c": 17.544}, "sites": [["Cs", "4a", 0.2411, 0.1918, 0.3491], ["Cs", "4a", 0.2476, 0.122, 0.9466], ["Zn", "4a", 0.0097, 0.9994, 0.6512], ["Ge", "4a", 0.0062, 0.5201, 0.3478], ["Ge", "4a", 0.235, 0.554, 0.6797], ["Ge", "4a", 0.2392, 0.5596, 0.0186], ["Se", "4a", 0.0081, 0.8974, 0.0462], ["Se", "4a", 0.0098, 0.9029, 0.2612], ["Se", "4a", 0.0176, 0.1184, 0.7621], ["Se", "4a", 0.0209, 0.1161, 0.5387], ["Se", "4a", 0.2319, 0.3698, 0.6451], ["Se", "4a", 0.2441, 0.1289, 0.1508], ["Se", "4a", 0.2391, 0.3756, 0.8445], ["Se", "4a", 0.2406, 0.3749, 0.0522]], "relaxed_in": "PBEsol", "starting_structure": "a measured one from the Crystallography Open Database", "before_relaxation": {"space_group": "P2_12_12_1", "cell": {"a": 7.576, "b": 12.619, "c": 17.654}, "sites": [["Cs", "4a", 0.2452, 0.1851, 0.3484], ["Cs", "4a", 0.2486, 0.1255, 0.9464], ["Zn", "4a", 0.0125, 0.9973, 0.6516], ["Ge", "4a", 0.0114, 0.5195, 0.3476], ["Ge", "4a", 0.2362, 0.549, 0.679], ["Ge", "4a", 0.2377, 0.5607, 0.0168], ["Se", "4a", 0.003, 0.8973, 0.0482], ["Se", "4a", 0.0045, 0.9037, 0.2612], ["Se", "4a", 0.0162, 0.1115, 0.7648], ["Se", "4a", 0.0212, 0.1159, 0.5392], ["Se", "4a", 0.2362, 0.367, 0.6411], ["Se", "4a", 0.2372, 0.1281, 0.1502], ["Se", "4a", 0.2383, 0.3751, 0.8447], ["Se", "4a", 0.241, 0.379, 0.0536]]}}, "measured": ["Measured at an unlisted temperature: a = 7.576 Å, b = 12.619 Å and c = 17.654 Å (Morris et al., Chemistry of Materials, 2013; COD 4001807). The relaxed volume is 0.8% smaller. In the measured cell, the relaxed fractional coordinates put every atom within 0.10 Å of its measured place."], "notes_on_the_results": {"notes": ["Relaxed Cs₂ZnGe₃Se₈: space group P2_12_12_1, 56 atoms in the primitive cell, 29.88 Å³ per atom, 4.69 g/cm³", "Neighbours: Cs1 has 10 Se at 3.57 to 4.33 Å, 1 Cs at 4.32 Å and 4 Ge at 4.33 to 4.51 Å [1 more Se at 4.58 Å]. Cs2 has 9 Se at 3.58 to 3.84 Å. Zn has 4 Se (1 at 2.45, 2 at 2.46 and 1 at 2.47 Å) [ZnSe₄ tetrahedron, angles 99 to 116°]. Ge1, Ge2 and Ge3 have 4 Se at 2.31 to 2.42 Å [GeSe₄ tetrahedron, angles 97 to 116°]. Se1 and Se8 have 2 Ge at 2.39 to 2.42 Å (82 to 100° apart) and 3 Cs at 3.69 to 4.10 Å. Se2 has 2 Ge at 2.38 and 2.42 Å (99° apart) and 3 Cs (1 at 3.75, 1 at 3.80 and 1 at 4.33 Å). Se3 and Se6 have 1 Ge at 2.31 to 2.34 Å, 1 Zn at 2.46 to 2.47 Å (Ge–Se–Zn 97 to 103°) and 2 Cs at 3.57 to 3.73 Å. Se4 has 1 Ge at 2.32 Å, 1 Zn at 2.46 Å (Ge–Se–Zn 98°) and 3 Cs (1 at 3.77 and 2 at 3.84 Å). Se5 has 2 Ge at 2.40 and 2.41 Å (83° apart) and 2 Cs at 3.79 and 3.92 Å. Se7 has 1 Ge at 2.33 Å, 1 Zn at 2.45 Å (Ge–Se–Zn 106°) and 1 Cs at 3.67 Å. The shortest Ge–Ge distance is 3.18 Å and Zn–Ge 3.56 Å.", "Formation energy: −0.631 eV per atom, from bcc Cs (space group Im-3m), hcp Zn (space group P6_3/mmc), Ge (space group Fd-3m) and trigonal Se (space group P3_121).", "Magnetism: no moments survive from a start with parallel spins.", "Band gap (PBEsol): 1.29 eV, direct, at a point near k = (0, 0.11, 0). Here k is in the reciprocal axes of the conventional cell."]}, "run_times": {"this_calculation": ["The learned potential PET-MAD, first guess at the structure, which DFT may not use (56 atoms): 11 s on 4 vCPUs (Intel Xeon).", "PBEsol single point, 2 runs (56 atoms): 38 s (6 k-points, spin-polarised) and 65 s (45 k-points) on 16 vCPUs (AMD EPYC).", "PBEsol relaxation (56 atoms, 6 k-points, 8 steps): 53 s on 16 vCPUs (AMD EPYC).", "PBEsol single point with band energies, 3 runs (56 atoms, 8 k-points): from 43 s (bands at 11 k-points) to 70 s (bands at 27 k-points) on 16 vCPUs (AMD EPYC), summing to 2.6 min.", "Together these used 84 vCPU-minutes."]}}